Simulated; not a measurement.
{"formula": "CaLa2ZnN", "space_group": "P4/mmm", "property": "relaxed structure and formation energy", "method": {"name": "r²SCAN+rVV10", "program": "dft"}, "notes": ["A learned potential took the relaxation's first steps, and DFT finished it. No distortion of lower symmetry was looked for, except any that an order of spins or orbitals brings, so the crystal may be unstable against one.", "The hull is built from a list of measured and predicted phases of these elements, in the same method. Most of those were relaxed by a learned potential and then loosely by DFT, which in a few left the potential's cell as it was.", "The states at the Fermi level are averaged over about 0.1 eV.", "Our list of phases has no other structure of this formula, so none was compared."], "values": {"formation_energy_eV_per_atom": -0.725, "energy_above_hull_meV_per_atom": 55, "cohesive_energy_eV_per_atom": 4.16, "band_gap_eV": 0.0, "states_at_fermi_level_per_eV_per_atom": 0.79, "unenhanced_sommerfeld_coefficient_mJ_per_K2_per_mol_of_atoms": 1.86, "density_g_per_cm3": 5.33, "volume_Å3_per_atom": 24.76, "magnetic_order": "none", "dimensions_of_bonding": 3, "is_polar": false, "nearest_neighbours_Å": {"Ca–N": 2.41, "La–N": 2.54, "La–Zn": 3.5}, "neighbours": {"Ca": "2 N at 2.41 Å (180° apart), 8 La at 3.50 Å and 4 Zn at 3.59 Å", "La": "2 N at 2.54 Å (180° apart), 4 Ca at 3.50 Å, 4 Zn at 3.50 Å and 4 La at 3.59 Å", "Zn": "8 La at 3.50 Å and 4 Ca at 3.59 Å [cuboctahedron]", "N": "2 Ca at 2.41 Å and 4 La at 2.54 Å [NCa₂La₄ octahedron]"}, "lowest_mixture_of_other_formulas": [{"formula": "La6N5", "space_group": "C2/m", "share_of_atoms": 0.339, "formation_energy_eV_per_atom": -1.466, "structure_is_from": "Alexandria"}, {"formula": "CaLaZn2", "space_group": "Fm-3m", "share_of_atoms": 0.308, "formation_energy_eV_per_atom": -0.31, "structure_is_from": "the Materials Project"}, {"formula": "La3ZnN", "space_group": "Pnma", "share_of_atoms": 0.231, "formation_energy_eV_per_atom": -0.817, "structure_is_from": "OQMD"}, {"formula": "Ca", "share_of_atoms": 0.123}], "energy_above_that_mixture_meV_per_atom": 55}, "structure": {"cell": {"a": 5.071, "c": 4.814}, "sites": [["Ca", "1a", 0, 0, 0], ["La", "2e", 0, 0.5, 0.5], ["Zn", "1c", 0.5, 0.5, 0], ["N", "1b", 0, 0, 0.5]], "relaxed_in": "r²SCAN+rVV10", "before_relaxation": {"source": "a calculated one from the Alexandria database", "space_group": "P4/mmm", "cell": {"a": 5.098, "c": 4.866}, "sites": [["Ca", "1a", 0, 0, 0], ["La", "2e", 0, 0.5, 0.5], ["Zn", "1c", 0.5, 0.5, 0], ["N", "1b", 0, 0, 0.5]]}}, "notes_on_the_results": {"notes": ["The formation energy is relative to fcc Ca, double hcp La, hcp Zn and N₂ molecules.", "No lower state came from starting with parallel or opposed spins."], "on_the_method": {"known_error": "On compounds with a large volume per atom in our tests, it missed measured formation enthalpies by 0.06 eV per atom and volumes by 1.7% on average. Its competing phases and elements may have used any of our builds. Put on one zero, their energies agreed within 0.13 meV per atom in nine of ten, but about one magnetic run in fifty ended in another state."}}, "run_times": {"relaxation_and_ground_state": ["The learned potential PET-MAD, first guess at the structure, which DFT may not use (5 atoms): 11 s on 4 vCPUs (AMD EPYC).", "r²SCAN+rVV10 single point, 11 runs: from 7 s (5 atoms, 250 k-points, light settings) to 21 s (10 atoms, 128 k-points, spin-polarised, light settings) on 4 vCPUs (AMD EPYC), summing to 2.4 min.", "r²SCAN+rVV10 relaxation (5 atoms, 320 k-points, 4 steps): 11 s on 4 vCPUs (AMD EPYC).", "r²SCAN+rVV10 single point with band energies (5 atoms, 360 k-points, bands at 183 k-points): 10 s on 4 vCPUs (AMD EPYC).", "Together these used 12 vCPU-minutes."]}}